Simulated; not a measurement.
{"formula": "ScPd5Au2", "space_group": "Pbam", "property": "electric field gradients and quadrupole couplings", "method": {"name": "r²SCAN", "program": "our DFT code", "known_error": "These runs use's own PAW data, which differ from the ground state's."}, "notes": ["The gradients are for atoms at rest. Vzz is the tensor's principal value of largest size. A coupling is the size of eQVzz/h, for the isotope's tabulated quadrupole moment Q (Stone, IAEA, INDC(NDS)-0833, 2021). A site's number counts its element's sites in the structure's order.", "Spin–orbit coupling is left out, which can move the gradients at and beside Au. In our tests it moved some heavy elements' by next to nothing, and Bi's in Bi₂Se₃ by over half."], "caution": "Some of these results are doubtful; see the notes after them.", "structure": {"cell": {"a": 5.603, "b": 11.21, "c": 4.056}, "sites": [["Sc", "2a", 0, 0, 0], ["Pd", "2c", 0, 0.5, 0], ["Pd", "4g", 0.0169, 0.2461, 0], ["Pd", "4h", 0.2352, 0.8786, 0.5], ["Au", "4h", 0.233, 0.6278, 0.5]], "relaxed_in": "r²SCAN", "starting_structure": "a calculated one from the Open Quantum Materials Database"}, "values": {"sites": {"Sc": {"Vzz_1e21_V_per_m2": 1.05, "asymmetry": 0.36, "isotope": "45Sc", "quadrupole_coupling_size_MHz": 5.58, "highest_NQR_line_MHz": 1.18}, "Pd1": {"Vzz_1e21_V_per_m2": 10.6, "asymmetry": 0.24, "isotope": "105Pd", "quadrupole_coupling_size_MHz": 170, "highest_NQR_line_MHz": 50.4}, "Pd2": {"Vzz_1e21_V_per_m2": 3.47, "asymmetry": 0.14, "isotope": "105Pd", "quadrupole_coupling_size_MHz": 55.4, "highest_NQR_line_MHz": 16.6}, "Pd3": {"Vzz_1e21_V_per_m2": -5.24, "asymmetry": 0.44, "isotope": "105Pd", "quadrupole_coupling_size_MHz": 83.7, "highest_NQR_line_MHz": 24.2}, "Au": {"Vzz_1e21_V_per_m2": -7.55, "asymmetry": 0.3, "Vzz_axis": "at 47° to its shortest bond (to Pd)", "isotope": "197Au", "quadrupole_coupling_size_MHz": 99.8, "highest_NQR_line_MHz": 50.6}}}, "ground_state": {"method": "r²SCAN", "program": "our DFT code", "energy_above_hull_meV_per_atom": 3, "magnetic_order": "none"}, "notes_on_the_results": {"notes": ["By Löwdin's projections in our DFT code, Au's d orbitals hold 9.68 electrons, and dxy + dx²−y² − (dxz + dyz)/2 − dz² is −0.02, with z along the axis of Vzz. These counts move charge from anions to cations, so they compare only between sites with like neighbours, and to about 0.03 electron. A positive imbalance makes Vzz more positive, but uneven p orbitals, which aren't counted, often outweigh it.", "The gradient at Pd1, Pd2 and Pd3 is what is left of large parts that cancel. In our repeats of gradients over 0.3 × 10²¹ V/m² that passed our other checks, our DFT code's and VASP's sizes differed by over a quarter at 3 of 36 sites of Pd.", "The gradient at Au is less sure than the known error says. Those of linear gold(I) were 11 to 38% too small, and those of square-planar gold(III) up to 1.9 mm/s off, most of all where the measured one is near zero.", "At Sc, Pd1, Pd2 and Pd3, a coarser mesh of k-points may change the gradient by up to a quarter, or by 0.04 × 10²¹ V/m² where it is small."]}, "run_times": {"this_property": ["Our DFT code, r²SCAN single point with electric field gradients (16 atoms, 704 k-points): 1.9 min on 4 vCPUs (Intel Xeon).", "Our DFT code, r²SCAN single point with electric field gradients on a coarser k-mesh as a check (16 atoms, 378 k-points): 2.2 min on 4 vCPUs (Intel Xeon).", "Our DFT code, r²SCAN single point (16 atoms, 378 k-points): 41 s on 16 vCPUs (Intel Xeon).", "Together these used 27 vCPU-minutes."]}}